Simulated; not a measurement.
{"formula": "Sc4PdInGa2", "space_group": "R-3m", "property": "plasma frequency and Fermi velocity", "method": {"name": "r²SCAN", "program": "The DFT code and BoltzTraP2 26.3.1", "known_error": "In our tests on 28 metals, its plasma frequencies missed the measured ones by 13% in the median and were mostly too high, most of all in the magnets Fe and FeSn, at 1.7 and 2.6 times the measured."}, "notes": ["BoltzTraP2 interpolated the bands from 396 irreducible k-points. The sums over the Fermi surface are at 300 K, without spin–orbit coupling. The plasma frequency is Drude's, unscreened. All electrons are taken to have one mean free path λ, which isn't calculated. Correlations that make electrons heavier are left out."], "values": {"plasma_frequency_eV": 3.51, "rms_fermi_velocity_1e5_m_per_s": 4.38, "resistivity_times_mean_free_path_1e-16_ohm_m2": 18.4, "lowest_plasma_frequency_eV": 3.49, "highest_plasma_frequency_eV": 3.52, "resistivity_times_mean_free_path_along_best_axis_1e-16_ohm_m2": 18.1, "resistivity_times_mean_free_path_along_worst_axis_1e-16_ohm_m2": 19.0}, "structure": {"cell": {"a": 4.793, "c": 23.495}, "sites": [["Sc", "6c", 0, 0, 0.1191], ["Sc", "6c", 0, 0, 0.3708], ["Pd", "3a", 0, 0, 0], ["In", "3b", 0, 0, 0.5], ["Ga", "6c", 0, 0, 0.2497]], "relaxed_in": "r²SCAN", "starting_structure": "a calculated one from the Alexandria database"}, "ground_state": {"method": "r²SCAN", "program": "dft", "energy_above_hull_meV_per_atom": 68, "magnetic_order": "none"}, "notes_on_the_results": {"notes": ["The plasma frequency is 3.52 eV in the ab plane and 3.49 along c, with a root mean square of 3.51. On their own k-mesh, these sums have 0.48 states per eV and atom at the Fermi level.", "The resistivity times λ is 18.1 × 10⁻¹⁶ Ω m² in the ab plane and 19.0 along c, with a harmonic mean of 18.4."]}, "run_times": {"this_property": ["r²SCAN single point with band energies, 2 runs (8 atoms, 256 k-points): 14 s (bands at 58 k-points) and 21 s (bands at 144 k-points) on 4 vCPUs (Intel Xeon).", "r²SCAN single point with band energies, 3 runs (8 atoms, 256 k-points): from 11 s to 19 s (both of those: bands at 320 k-points) on 16 vCPUs (Intel Xeon), summing to 42 s.", "BoltzTraP2, band interpolation and Boltzmann transport, 3 runs (8 atoms, 6 bands): from 5 s (58 irreducible k-points) to 6 s (396 irreducible k-points) on 4 vCPUs (AMD EPYC), summing to 17 s.", "Together these used 15 vCPU-minutes."]}}